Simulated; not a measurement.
{"formula": "LiB2PO6", "space_group": "C2/c", "property": "band gap", "method": {"name": "HSE06, without phonons or spin–orbit coupling, but for the values that name the coupling", "program": "dft"}, "notes": ["Coordinates of k are in the reciprocal axes of the conventional cell."], "structure": {"cell": {"a": 8.942, "b": 9.646, "c": 4.51, "beta": 115.42}, "sites": [["Li", "4e", 0, 0.0992, 0.25], ["B", "8f", 0.2259, 0.0725, 0.8439], ["P", "4e", 0, 0.7099, 0.25], ["O", "8f", 0.1029, 0.3792, 0.0497], ["O", "8f", 0.115, 0.1994, 0.6562], ["O", "8f", 0.1813, 0.037, 0.1051]], "relaxed_in": "r²SCAN", "starting_structure": "a calculated one from the Alexandria database"}, "values": {"band_gap_eV": 8.9, "gap_type": "indirect", "valence_top_at": "zone-boundary point k = (0, 1, 0)", "conduction_bottom_at": "Γ", "least_direct_gap_eV": 9.26, "least_direct_gap_at": "Γ", "band_gap_with_spin_orbit_eV": 8.9}, "ground_state": {"method": "r²SCAN", "program": "dft", "energy_above_hull_meV_per_atom": 45, "band_gap_eV": 7.65, "magnetic_order": "none"}, "notes_on_the_results": {"notes": ["Spin–orbit coupling doesn't change the gap in r²SCAN on this structure, and so is taken not to change HSE06's."], "on_the_method": {"known_error": "In our tests on 19 crystals other than halides to which it gave over 6 eV, HSE06 missed the measured gap, mostly an edge of absorption, by 0.65 eV on average, and was usually too narrow."}}, "run_times": {"this_property": ["HSE06 single point with band energies (20 atoms, 36 k-points, bands at 3 k-points): 17 s on 16 vCPUs (Intel Xeon).", "r²SCAN+SOC single point with band energies (20 atoms, 60 k-points, with a search for the band edges over many further k-points): 14 s on 16 vCPUs (Intel Xeon).", "Together these used 8.3 vCPU-minutes.", "Of these, the runs added for a study of the band edges with spin–orbit coupling (methods run: r²SCAN+SOC) used 3.7 vCPU-minutes.", "A calculation may also rest on runs that weren't added for it."]}}